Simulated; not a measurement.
{"formula": "CaCuSn3", "space_group": "Cmmm", "property": "Mössbauer parameters", "of": {"nucleus": "119Sn"}, "method": {"name": "r²SCAN", "program": "dft", "known_error": "In our tests its isomer shifts missed 27 measured ones by 0.12 mm/s on average, and its splittings were typically a quarter off, and too large for tin(II)."}, "notes": ["The parameters are for atoms at rest. Velocities are for the γ ray of 23.87 keV. The splitting has the sign of eQVzz, for the excited level's tabulated quadrupole moment Q of −132 mb (Stone, IAEA, INDC(NDS)-0833, 2021). A site's number counts its element's sites in the structure's order.", "The isomer shift is against CaSnO₃ or SnO₂, from the density at the nucleus by a straight line that is fitted to the measured shifts of 27 sites. How well it ranks similar crystals hasn't been tested.", "Spin–orbit coupling is left out, which can move the gradients at and beside Sn. In our tests it moved some heavy elements' by next to nothing, and Bi's in Bi₂Se₃ by over half.", "The remaining notes are on the crystal's structure and ground state.", "r²SCAN puts grey tin, the reference for Sn, about 0.1 eV per atom too far below white tin, the metal (against the real difference in Mehl et al., arXiv:2010.07168). So a metal's formation energy can be about 0.1 eV too high for each Sn atom, as our fit to measured intermetallics also finds, with a wide scatter. That changes its energy above the hull only where elemental Sn is a competing phase."], "structure": {"cell": {"a": 4.545, "b": 24.104, "c": 4.56}, "sites": [["Ca", "4i", 0, 0.1696, 0], ["Cu", "4j", 0, 0.3879, 0.5], ["Sn", "4i", 0, 0.4408, 0], ["Sn", "4j", 0, 0.0595, 0.5], ["Sn", "4j", 0, 0.2841, 0.5]], "relaxed_in": "r²SCAN", "starting_structure": "a calculated one from the Alexandria database"}, "values": {"sites": {"Sn1": {"isomer_shift_mm_per_s": 2.13, "quadrupole_splitting_mm_per_s": -0.83, "Vzz_1e21_V_per_m2": 9.36, "asymmetry": 0.66, "Vzz_axis": "along a"}, "Sn2": {"isomer_shift_mm_per_s": 2.1, "quadrupole_splitting_mm_per_s": -0.82, "Vzz_1e21_V_per_m2": 9.8, "asymmetry": 0.27, "Vzz_axis": "along c"}, "Sn3": {"isomer_shift_mm_per_s": 1.87, "quadrupole_splitting_mm_per_s": -0.96, "Vzz_1e21_V_per_m2": 11.6, "asymmetry": 0.08, "Vzz_axis": "along a"}}, "mean_isomer_shift_mm_per_s": 2.04}, "ground_state": {"method": "r²SCAN", "program": "dft", "energy_above_hull_meV_per_atom": 29, "magnetic_order": "none"}, "notes_on_the_results": {"notes": ["By Löwdin's projections, Sn1's valence shell holds 1.49 s and 2.76 p electrons, of which the p orbital along the axis of Vzz holds 0.86 electrons, and the two across it 0.95 each on average; Sn2's valence shell holds 1.49 s and 2.78 p electrons, of which the p orbital along the axis of Vzz holds 0.86 electrons, and the two across it 0.96 each on average; Sn3's valence shell holds 1.40 s and 3.12 p electrons, of which the p orbital along the axis of Vzz holds 0.87 electrons, and the two across it 1.12 each on average. These counts move charge from anions to cations, so they compare only between sites with like neighbours, and to about 0.03 electron. In our tests such counts followed large changes of a gradient, but not always those of about 10%. In a few test crystals an s electron was worth about +3.6 mm/s of shift, and a p electron −0.4."]}, "run_times": {"this_property": ["r²SCAN single point with electric field gradients, 2 runs (10 atoms): 13 s (800 k-points) and 33 s (1,600 k-points) on 16 vCPUs (AMD EPYC).", "r²SCAN single point (10 atoms, 432 k-points): 17 s on 16 vCPUs (AMD EPYC).", "Together these used 17 vCPU-minutes."]}}